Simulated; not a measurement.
{"title": "Ligand's removal by adsorbed hydrogen, on bare Ta(110): first HBr dissociates at a bond to H; and in this step the two parts join again and leave", "sort": "ligand's removal by adsorbed hydrogen", "process": "Steps of this sort occur in the reducing step of a metal's deposition. These molecules and this surface are one of many combinations that were calculated for comparison, and need not be a working process.", "equation": "Br* + H* → HBr", "notation": "A star marks what is bound to the surface.", "surface": "bare Ta(110), carrying the product of HBr → Br* + H*", "molecules": ["HBr, hydrogen bromide"], "series": [{"series": "on several surfaces: first HBr dissociates at a bond to H; and in this step the two parts join again and leave", "what_changes": "the surface", "here": "bare Ta(110)"}, {"series": "on bare Ta(110): first HL dissociates at a bond to H; and in this step the two parts join again and leave", "what_changes": "the ligand L", "here": "Br"}], "method": {"slab": "The slab was cut from the bulk crystal, with 4 atomic layers. The lowest 2 are held at the bulk's places. The cell has r²SCAN+rVV10's own lattice constants. For this record DFT relaxed all but the 32 held atoms of the slab's 66 (Ta₆₄HBr), in a periodic cell of 11.41 by 11.41 Å at 109° (1.23 nm²) that is 22.5 Å high.", "dft": "Plane-wave PAW DFT in our DFT code, with a cutoff of 510 eV (around which the plane waves fade out), a 3×3 mesh of k-points shifted from Γ by 0.5 and 0.5 of a step, Gaussian smearing of 0.2 eV and a dipole correction. Each gas is one molecule in a box, at the same cutoff. Structures were converged on r²SCAN+rVV10's own forces, to 0.03 eV/Å unless a doubt says otherwise, by our optimiser, in which a learned potential only chooses the next point. Each energy is then a single point with a search for lower electronic states, magnetic ones included. The values in rev-vdW-DF2 and RPBE are such single points on r²SCAN+rVV10's structures, and not those methods' own minima or saddles. RPBE has no dispersion term, so can put a state that dispersion binds, as it does a large adsorbed molecule, far too high.", "search": "Paths were searched with the potential PET-MAD (PET-MAD-S 1.6, learned from r²SCAN without spin), with D3(BJ) added. From 1 choice of reacting atoms it relaxed 189 poses with the bonds half made, tried to climb from 2 of them to saddles, and drove the bonds from 20 other starts, and found 20 paths, repeats included. A second learned potential made 65 further searches for saddles. 2 of the lowest paths were then tried in DFT. The record gives one that runs downhill from the gas if there is one, and otherwise the lowest, preferring those without side reactions. A lower path, or another reaction altogether, may exist.", "zero_point_terms": "They are harmonic, from the vibrations of 8 atoms at and around the reacting bonds, with all the others held. Each is for r²SCAN+rVV10's own states, and needn't suit a method whose value is between others.", "warnings": "The optimiser's points go through the program's interface for dynamics, which can warn of a trajectory's energy whenever the search jumps to an unrelated structure. A real change of electronic state at a given structure shows against its single point, and is then listed as a doubt."}, "known_errors": ["Too few measurements were found to check this sort of step. Against the barrier to H₂'s desorption from Cu(111), derived from experiments, r²SCAN+rVV10 was 0.10 eV too high (11% of its size). On the same structures the error was 0.01 eV (1%) in rev-vdW-DF2, 0.01 eV (1%) in RPBE.", "In 97 random steps of this kind, searched with one potential, a second search with twice the tries found a path more than 0.1 eV lower, or one with no barrier, in 16, where barriers averaged 0.9 eV. Three slower ones hadn't ended, and neither search can find a mechanism that wasn't among its routes.", "On our structures, mostly of non-metals, VASP's single points repeated 133 of r²SCAN+rVV10's barriers to 0.008 eV on average (1% of their mean size), and 159 reaction energies to 0.012 eV (1%). A finer k-mesh moved such values by under 0.01 eV on average (under 1%), and by 0.17 eV at most.", "Energies are electronic ones, extrapolated to no smearing, with no zero-point, thermal or entropy terms and no spin–orbit coupling. They hold for this slab and coverage, and the slab's size wasn't varied for this case."], "doubts": ["Some of these results are doubtful; see the notes after them."], "reacting_bonds": {"site_and_mechanism": "from neighbouring sites", "bonds_to_form": ["H66–Br65"], "bonds_free_to_break_or_stay": ["H66–Ta49", "H66–Ta50", "H66–Ta61", "Br65–Ta50", "Br65–Ta51", "Br65–Ta62", "Br65–Ta63"]}, "outcome": "No saddle was found. The atoms were dragged into the product's bonding, and fell out of it when they were let go. So as far as it was followed, the step needs only the rise to the products apart. The rest of the way to the gas wasn't calculated.", "values": [{"quantity": "rise with no saddle", "definition": "The energy of the products apart less that of the surface before the step. r²SCAN+rVV10 found no saddle on the way. The other methods didn't test for one.", "eV": {"r²SCAN+rVV10": 4.16, "rev-vdW-DF2": 3.62, "RPBE": 3.04}, "agreement": "The slab's 2 methods with dispersion span 0.54 eV, or 13% of r²SCAN+rVV10's value.", "zero_point_term_to_add_eV": {"r²SCAN+rVV10": -0.05}}, {"quantity": "reaction energy", "definition": "The energy of the products apart less that of the surface before the step. It's negative where the step releases energy. The surface after was relaxed from this path's end, and may not be in its lowest form.", "eV": {"r²SCAN+rVV10": 4.16, "rev-vdW-DF2": 3.62, "RPBE": 3.04}, "agreement": "The slab's 2 methods with dispersion agree on the sign, and span 0.54 eV, or 13% of r²SCAN+rVV10's value. RPBE, without dispersion, has the same sign as r²SCAN+rVV10.", "zero_point_term_to_add_eV": {"r²SCAN+rVV10": -0.05}}], "notes": ["A separate search over sites and conformers found no product of this equation alone that lies more than 0.05 eV below this path's."], "states": {"about": "All of these are r²SCAN+rVV10's, unless a key names another method. An atom's number is its place in the cell, and a bonded neighbour is any atom within about 1.3 times the sum of the covalent radii, which at a saddle can be a mere contact. Energies count from the surface before the step, with any arriving gas far away. Stiff vibrations are the harmonic ones above 1300 cm⁻¹, of the atoms around the reacting bonds alone. Where a molecule has no bound empty level, its LUMO is a state of its box. A d band's centre is taken from 10 eV below the Fermi level to 5 eV above. The dipole is the whole cell's, and is positive where its positive end is on top.", "in_order": [{"state": "the surface before the step", "is": "a minimum", "energy_eV": 0.0, "lengths_Å": {"H66–Br65": 3.44, "H66–Ta49": 2.01, "H66–Ta50": 2.03, "H66–Ta61": 2.06, "Br65–Ta50": 2.94, "Br65–Ta51": 2.67, "Br65–Ta62": 2.65, "Br65–Ta63": 3.2}, "bonded_neighbours_Å": {"Ta49": "H66 2.01, 10 Ta at 2.76 to 3.34", "Ta50": "H66 2.03, 10 Ta at 2.81 to 3.31, Br65 2.94", "Ta51": "Br65 2.67, 10 Ta at 2.78 to 3.53", "Ta61": "H66 2.06, 10 Ta at 2.77 to 3.30", "Ta62": "Br65 2.65, 10 Ta at 2.76 to 3.53", "Ta63": "10 Ta at 2.78 to 3.33, Br65 3.20", "Br65": "Ta62 2.65, Ta51 2.67, Ta50 2.94, Ta63 3.20", "H66": "Ta49 2.01, Ta50 2.03, Ta61 2.06"}, "bader_charges_e": {"Ta49": 0.1, "Ta50": 0.26, "Ta51": 0.03, "Ta61": 0.09, "Ta62": 0.07, "Ta63": -0.03, "Br65": -0.64, "H66": -0.61}, "work_function_eV": 4.76, "d_band_centres_from_the_fermi_level_eV": {"Ta49": 0.51, "Ta50": 0.55, "Ta51": 0.54, "Ta61": 0.54, "Ta62": 0.54, "Ta63": 0.63}, "dipole_e_Å": 0.19}, {"state": "the path's start", "is": "a minimum", "energy_eV": 0.0, "lengths_Å": {"H66–Br65": 3.43, "H66–Ta49": 2.01, "H66–Ta50": 2.03, "H66–Ta61": 2.06, "Br65–Ta50": 2.93, "Br65–Ta51": 2.67, "Br65–Ta62": 2.65, "Br65–Ta63": 3.22}}, {"state": "the path's end", "is": "no minimum, but the point to which the atoms were dragged", "energy_eV": 3.94, "lengths_Å": {"H66–Br65": 1.43, "H66–Ta49": 3.66, "H66–Ta50": 3.43, "H66–Ta61": 3.41, "Br65–Ta50": 4.59, "Br65–Ta51": 5.73, "Br65–Ta62": 4.74, "Br65–Ta63": 6.3}}, {"state": "the surface after the step", "is": "a minimum", "bonded_neighbours_Å": {"Ta49": "10 Ta at 2.78 to 3.29", "Ta50": "10 Ta at 2.78 to 3.30", "Ta51": "10 Ta at 2.77 to 3.30", "Ta61": "10 Ta at 2.78 to 3.30", "Ta62": "10 Ta at 2.78 to 3.29", "Ta63": "10 Ta at 2.78 to 3.30"}, "bader_charges_e": {"Ta49": -0.13, "Ta50": -0.13, "Ta51": -0.13, "Ta61": -0.13, "Ta62": -0.13, "Ta63": -0.13}, "work_function_eV": 4.98, "dipole_e_Å": 0.04}, {"state": "the leaving gas", "is": "a molecule of HBr", "lengths_Å": {"H66–Br65": 1.42}, "stiff_vibrations_per_cm": [2637], "bonded_neighbours_Å": {"Br65": "H66 1.42", "H66": "Br65 1.42"}, "bader_charges_e": {"Br65": -0.13, "H66": 0.13}, "homo_lumo_gap_eV": {"r²SCAN+rVV10": 6.8}}]}, "structures": {"about": "Positions in Å of the reacting groups and the atoms that hold them, with the vacuum along +z. The slab is periodic in its plane, so two bonded atoms may be printed a cell apart. The minima and saddles are r²SCAN+rVV10's.", "the path's start": "Ta49 3.85 5.38 12.88; Ta50 2.85 8.04 12.97; Ta51 1.98 10.85 12.92; Ta61 0.97 5.39 12.91; Ta62 -0.12 8.00 12.92; Ta63 -0.98 10.80 12.91; Br65 1.06 9.31 14.90; H66 2.47 6.33 13.98", "the surface after the step": "Ta49 3.80 5.38 12.88; Ta50 2.85 8.07 12.89; Ta51 1.90 10.76 12.88; Ta61 0.95 5.38 12.89; Ta62 0.00 8.07 12.88; Ta63 2.85 0.00 12.89"}, "notes_on_the_results": {"doubts": ["The program warned of the electronic state or energy of the path's end (density in vacuum)."]}, "run_times": ["search for the lowest product with the learned potential PET-MAD and D3(BJ), 2 runs (66 atoms): 44 to 136 s each on 16 vCPUs (AMD EPYC, Intel Xeon).", "first guesses at the step's saddles with the learned potential PET-MAD and D3(BJ), 2 runs (66 atoms): 88 to 105 s each on 16 vCPUs (AMD EPYC, Intel Xeon).", "relaxations with a learned potential, and not DFT, 2 runs (64 to 66 atoms): 6 to 17 s each on one shared H100.", "checks of the proposed structures with the learned potential PET-MAD and D3(BJ), 2 runs (66 atoms): 19 to 21 s each on 8 vCPUs (AMD EPYC, Intel Xeon).", "r²SCAN+rVV10 relaxation in our DFT code, with the learned potential PET-MAD choosing the steps, 9 runs (64 to 66 atoms): 181 to 1,014 s each on 16 vCPUs (AMD EPYC, Intel Xeon, Intel Xeon Platinum 8375C).", "r²SCAN+rVV10 single point in our DFT code, with a search for lower electronic states, 11 runs (64 to 66 atoms): 863 to 2,296 s each on 16 vCPUs (AMD EPYC, Intel Xeon).", "r²SCAN+rVV10 relaxation of a molecule in our DFT code, with the learned potential PET-MAD choosing the steps, 2 runs (2 atoms): 24 to 83 s each on 8 vCPUs (Intel Xeon).", "r²SCAN+rVV10 single point of a molecule in our DFT code, with a search for lower electronic states, 2 runs (2 atoms): 37 to 39 s each on 8 vCPUs (Intel Xeon).", "search for the step's paths with the learned potential PET-MAD and D3(BJ) (66 atoms): 640 s on 16 vCPUs (Intel Xeon).", "searches for saddles and their ends with a learned potential, and not DFT, 2 runs (66 atoms): 2 to 42 s each on one shared H100.", "r²SCAN+rVV10 search for saddles and their ends in our DFT code, with the learned potential PET-MAD choosing the steps (66 atoms): 8,917 s on 16 vCPUs (Intel Xeon).", "rev-vdW-DF2 single point of a molecule in our DFT code, with a search for lower electronic states (2 atoms): 31 s on 8 vCPUs (Intel Xeon).", "RPBE single point of a molecule in our DFT code, with a search for lower electronic states (2 atoms): 21 s on 8 vCPUs (Intel Xeon).", "rev-vdW-DF2 single point in our DFT code, with a search for lower electronic states, 2 runs (64 to 66 atoms): 833 to 982 s each on 16 vCPUs (Intel Xeon).", "RPBE single point in our DFT code, with a search for lower electronic states, 2 runs (64 to 66 atoms): 723 to 728 s each on 16 vCPUs (Intel Xeon).", "r²SCAN+rVV10 force constants by finite differences in our DFT code, 2 runs (64 to 66 atoms): 2,844 to 7,023 s each on 16 vCPUs (Intel Xeon).", "r²SCAN+rVV10 force constants by finite differences in our DFT code (2 atoms): 61 s on 8 vCPUs (Intel Xeon)."]}